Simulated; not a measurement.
{"material": "amorphous Ga₀.₉Be₀.₁O₁.₀₅N₀.₂₆ on GaN", "family": "amorphous insulators on GaN and silicon carbide", "design": {"channel": "GaN", "host": "Ga", "guest": "Be", "share": 0.1, "nitrogen": 0.2}, "what": "one periodic stack of amorphous Ga₀.₉Be₀.₁O₁.₀₅N₀.₂₆ and GaN(0001), with two interfaces", "formula": "Be6Ga173H18N137O69", "method": "Quenched from the melt with the learned potential PET-MAD, and partly relaxed in r²SCAN with the channel's inner planes held. The barriers use this stack's line-up, HSE06 edges for the channel, and dielectric-dependent PBE0 edges for the vibrating glass. The channel is two mirrored halves, whose backs are capped with hydrogen and face each other across a gap.", "check_against_measurements": {"summary": "Barriers for holes were compared with 18 photoemission values from three groups, mostly of simple oxides on GaN. A change of insulator within one group's values was 0.63 eV off, against 1.03 eV for predicting no change, but among the metal oxides alone it was hardly better than predicting no change. Barriers for electrons failed the same check (1.6 eV off, no better than no change), and oxynitrides, the interface's own dipole and the other properties are unchecked.", "properties": {"barrier for holes": {"bar": "missed, with an error in a change of 0.63 eV, where 0.5 was allowed and predicting no change gives 1.03", "least_change_taken_as_resolved": "0.65 eV"}}, "failed": {"barrier for electrons": "an error in a change of 1.63 eV, against a bar of 0.50 and 1.60 for predicting no change"}}, "known_limit": "Against 12 measured cases on GaN and SiC, ten of this method's conduction edges were within about 0.8 eV, as often high as low. MgO's was about 3 eV too low, and that of an oxide of Al and Ti 1.5 eV too high. So a change in the barrier for electrons between insulators was no better than predicting none.", "caveats": ["By our own rule, a cell is partly crystallised if its cations' strongest Bragg peak is over half a perfect crystal's. Glassy ones have 0.15 to 0.4 of it, and some lie between.", "The hybrid's gaps of these glasses can miss those of real films by about 2 eV either way. Silica's is 9.9 eV against a measured 8.9 (Afanas'ev and Stesmans, 2000), and MgO's barriers on GaN are 2.3 eV for holes and 0.1 for electrons, against a measured 1.2 and 2.8 (Supardan and colleagues, 2019)."], "against_photoemission": "This very pair wasn't compared. In the check's Ga₂O₃ on GaN, the insulator's conduction edge over the channel's valence edge is 0.38 eV below one group's measured value, and the barrier for holes is within 0.1 eV of one group's measured value. Nitrogen moves the valence edge, and this design may miss by another amount.", "quench_ps": 14.1, "partly_crystallised": false, "strongest_bragg_peak_of_the_cations": 0.239, "barriers_ev": {"electrons": 0.415, "holes": 0.471}, "r2scan_gap_at_one_k_point_ev": 1.601, "largest_force_left_ev_angstrom": 0.077, "structure_from_learned_potential": {"lattice_angstrom": [[9.567, 5.524, 0.0], [-9.567, 5.524, 0.0], [0.0, 0.0, 48.799]], "sites_fractional": [["Ga", 0.0022, 0.5093, 0.5756], ["Ga", 0.1715, 0.8446, 0.5749], ["Ga", 0.004, 0.0081, 0.5739], ["Ga", 0.1699, 0.3427, 0.5725], ["Ga", 0.3324, 0.6792, 0.5797], ["Ga", 0.3393, 0.1753, 0.5736], ["Ga", 0.5012, 0.5121, 0.5782], ["Ga", 0.6704, 0.8372, 0.5755], ["Ga", 0.5043, 0.0068, 0.5724], ["Ga", 0.6682, 0.3416, 0.5723], ["Ga", 0.8343, 0.6724, 0.5739], ["Ga", 0.833, 0.168, 0.5733], ["N", 0.168, 0.6745, 0.5626], ["N", 0.3375, 0.0078, 0.5608], ["N", 0.1693, 0.1738, 0.5612], ["N", 0.3355, 0.5131, 0.5634], ["N", 0.5023, 0.8362, 0.5629], ["N", 0.5029, 0.3462, 0.5617], ["N", 0.6673, 0.6714, 0.5616], ["N", 0.8351, 0.003, 0.5613], ["N", 0.6707, 0.1743, 0.5608], ["N", 0.8371, 0.5062, 0.561], ["N", 0.0028, 0.8413, 0.5617], ["N", 0.9998, 0.3398, 0.5618], ["Ga", 0.1676, 0.6675, 0.5224], ["Ga", 0.3333, 0.0006, 0.5212], ["Ga", 0.1668, 0.1672, 0.5213], ["Ga", 0.3353, 0.5034, 0.5228], ["Ga", 0.4998, 0.8321, 0.5224], ["Ga", 0.5002, 0.336, 0.5218], ["Ga", 0.6662, 0.6666, 0.522], ["Ga", 0.8331, 0.9995, 0.5214], ["Ga", 0.6673, 0.1676, 0.521], ["Ga", 0.8346, 0.5011, 0.5213], ["Ga", 0.0005, 0.8341, 0.5217], ["Ga", 0.9998, 0.3346, 0.5216], ["N", 0.0, 0.5, 0.5086], ["N", 0.1667, 0.8333, 0.5086], ["N", 0.0, 0.0, 0.5086], ["N", 0.1667, 0.3333, 0.5086], ["N", 0.3333, 0.6667, 0.5086], ["N", 0.3333, 0.1667, 0.5086], ["N", 0.5, 0.5, 0.5086], ["N", 0.6667, 0.8333, 0.5086], ["N", 0.5, 0.0, 0.5086], ["N", 0.6667, 0.3333, 0.5086], ["N", 0.8333, 0.6667, 0.5086], ["N", 0.8333, 0.1667, 0.5086], ["Ga", 0.0, 0.5, 0.4685], ["Ga", 0.1667, 0.8333, 0.4685], ["Ga", 0.0, 0.0, 0.4685], ["Ga", 0.1667, 0.3333, 0.4685], ["Ga", 0.3333, 0.6667, 0.4685], ["Ga", 0.3333, 0.1667, 0.4685], ["Ga", 0.5, 0.5, 0.4685], ["Ga", 0.6667, 0.8333, 0.4685], ["Ga", 0.5, 0.0, 0.4685], ["Ga", 0.6667, 0.3333, 0.4685], ["Ga", 0.8333, 0.6667, 0.4685], ["Ga", 0.8333, 0.1667, 0.4685], ["N", 0.1667, 0.6667, 0.4554], ["N", 0.3333, 1.0, 0.4554], ["N", 0.1667, 0.1667, 0.4554], ["N", 0.3333, 0.5, 0.4554], ["N", 0.5, 0.8333, 0.4554], ["N", 0.5, 0.3333, 0.4554], ["N", 0.6667, 0.6667, 0.4554], ["N", 0.8333, 1.0, 0.4554], ["N", 0.6667, 0.1667, 0.4554], ["N", 0.8333, 0.5, 0.4554], ["N", 0.0, 0.8333, 0.4554], ["N", 1.0, 0.3333, 0.4554], ["Ga", 0.1667, 0.6667, 0.4153], ["Ga", 0.3333, 1.0, 0.4153], ["Ga", 0.1667, 0.1667, 0.4153], ["Ga", 0.3333, 0.5, 0.4153], ["Ga", 0.5, 0.8333, 0.4153], ["Ga", 0.5, 0.3333, 0.4153], ["Ga", 0.6667, 0.6667, 0.4153], ["Ga", 0.8333, 1.0, 0.4153], ["Ga", 0.6667, 0.1667, 0.4153], ["Ga", 0.8333, 0.5, 0.4153], ["Ga", 0.0, 0.8333, 0.4153], ["Ga", 1.0, 0.3333, 0.4153], ["N", 0.0, 0.5, 0.4022], ["N", 0.1667, 0.8333, 0.4022], ["N", 0.0, 0.0, 0.4022], ["N", 0.1667, 0.3333, 0.4022], ["N", 0.3333, 0.6667, 0.4022], ["N", 0.3333, 0.1667, 0.4022], ["N", 0.5, 0.5, 0.4022], ["N", 0.6667, 0.8333, 0.4022], ["N", 0.5, 0.0, 0.4022], ["N", 0.6667, 0.3333, 0.4022], ["N", 0.8333, 0.6667, 0.4022], ["N", 0.8333, 0.1667, 0.4022], ["Ga", 0.0, 0.5, 0.3621], ["Ga", 0.1667, 0.8333, 0.3621], ["Ga", 0.0, 0.0, 0.3621], ["Ga", 0.1667, 0.3333, 0.3621], ["Ga", 0.3333, 0.6667, 0.3621], ["Ga", 0.3333, 0.1667, 0.3621], ["Ga", 0.5, 0.5, 0.3621], ["Ga", 0.6667, 0.8333, 0.3621], ["Ga", 0.5, 0.0, 0.3621], ["Ga", 0.6667, 0.3333, 0.3621], ["Ga", 0.8333, 0.6667, 0.3621], ["Ga", 0.8333, 0.1667, 0.3621], ["N", 0.1667, 0.6667, 0.349], ["N", 0.3333, 1.0, 0.349], ["N", 0.1667, 0.1667, 0.349], ["N", 0.3333, 0.5, 0.349], ["N", 0.5, 0.8333, 0.349], ["N", 0.5, 0.3333, 0.349], ["N", 0.6667, 0.6667, 0.349], ["N", 0.8333, 1.0, 0.349], ["N", 0.6667, 0.1667, 0.349], ["N", 0.8333, 0.5, 0.349], ["N", 0.0, 0.8333, 0.349], ["N", 1.0, 0.3333, 0.349], ["H", 0.3333, 1.0, 0.3281], ["H", 0.1667, 0.1667, 0.3281], ["H", 0.3333, 0.5, 0.3281], ["H", 0.5, 0.8333, 0.3281], ["H", 0.6667, 0.6667, 0.3281], ["H", 0.6667, 0.1667, 0.3281], ["H", 0.8333, 0.5, 0.3281], ["H", 0.0, 0.8333, 0.3281], ["H", 1.0, 0.3333, 0.3281], ["Ga", 0.9994, 0.4957, 0.0011], ["Ga", 0.1679, 0.8267, 0.0017], ["Ga", 0.9998, 0.9951, 0.0018], ["Ga", 0.1628, 0.3284, 0.0016], ["Ga", 0.3284, 0.656, 0.9996], ["Ga", 0.3312, 0.1613, 0.9981], ["Ga", 0.4942, 0.4976, 0.0008], ["Ga", 0.6657, 0.83, 0.0014], ["Ga", 0.5014, 0.9994, 0.9986], ["Ga", 0.6684, 0.3344, 0.9984], ["Ga", 0.8359, 0.6651, 0.9988], ["Ga", 0.8342, 0.1666, 0.0017], ["N", 0.1661, 0.6609, 0.0139], ["N", 0.3342, 0.9966, 0.0124], ["N", 0.1674, 0.1617, 0.0133], ["N", 0.3292, 0.4947, 0.0149], ["N", 0.4953, 0.8287, 0.0121], ["N", 0.4985, 0.3305, 0.0116], ["N", 0.6679, 0.6628, 0.0123], ["N", 0.8329, 0.9968, 0.0138], ["N", 0.6645, 0.166, 0.0133], ["N", 0.833, 0.4998, 0.0129], ["N", 0.9999, 0.8286, 0.0133], ["N", 0.9994, 0.3316, 0.0149], ["Ga", 0.1668, 0.6655, 0.0536], ["Ga", 0.3342, 0.0003, 0.0528], ["Ga", 0.1677, 0.1664, 0.0532], ["Ga", 0.3328, 0.4997, 0.0539], ["Ga", 0.4986, 0.8329, 0.0527], ["Ga", 0.4999, 0.3326, 0.0524], ["Ga", 0.6672, 0.6659, 0.053], ["Ga", 0.8334, 1.0, 0.0536], ["Ga", 0.6661, 0.1668, 0.053], ["Ga", 0.833, 0.4998, 0.053], ["Ga", 0.9996, 0.8322, 0.0534], ["Ga", 0.0002, 0.3334, 0.054], ["N", 0.0, 0.5, 0.0663], ["N", 0.1667, 0.8333, 0.0663], ["N", 0.0, 0.0, 0.0663], ["N", 0.1667, 0.3333, 0.0663], ["N", 0.3333, 0.6667, 0.0663], ["N", 0.3333, 0.1667, 0.0663], ["N", 0.5, 0.5, 0.0663], ["N", 0.6667, 0.8333, 0.0663], ["N", 0.5, 0.0, 0.0663], ["N", 0.6667, 0.3333, 0.0663], ["N", 0.8333, 0.6667, 0.0663], ["N", 0.8333, 0.1667, 0.0663], ["Ga", 0.0, 0.5, 0.1064], ["Ga", 0.1667, 0.8333, 0.1064], ["Ga", 0.0, 0.0, 0.1064], ["Ga", 0.1667, 0.3333, 0.1064], ["Ga", 0.3333, 0.6667, 0.1064], ["Ga", 0.3333, 0.1667, 0.1064], ["Ga", 0.5, 0.5, 0.1064], ["Ga", 0.6667, 0.8333, 0.1064], ["Ga", 0.5, 0.0, 0.1064], ["Ga", 0.6667, 0.3333, 0.1064], ["Ga", 0.8333, 0.6667, 0.1064], ["Ga", 0.8333, 0.1667, 0.1064], ["N", 0.1667, 0.6667, 0.1196], ["N", 0.3333, 1.0, 0.1196], ["N", 0.1667, 0.1667, 0.1196], ["N", 0.3333, 0.5, 0.1196], ["N", 0.5, 0.8333, 0.1196], ["N", 0.5, 0.3333, 0.1196], ["N", 0.6667, 0.6667, 0.1196], ["N", 0.8333, 1.0, 0.1196], ["N", 0.6667, 0.1667, 0.1196], ["N", 0.8333, 0.5, 0.1196], ["N", 0.0, 0.8333, 0.1196], ["N", 1.0, 0.3333, 0.1196], ["Ga", 0.1667, 0.6667, 0.1597], ["Ga", 0.3333, 1.0, 0.1597], ["Ga", 0.1667, 0.1667, 0.1597], ["Ga", 0.3333, 0.5, 0.1597], ["Ga", 0.5, 0.8333, 0.1597], ["Ga", 0.5, 0.3333, 0.1597], ["Ga", 0.6667, 0.6667, 0.1597], ["Ga", 0.8333, 1.0, 0.1597], ["Ga", 0.6667, 0.1667, 0.1597], ["Ga", 0.8333, 0.5, 0.1597], ["Ga", 0.0, 0.8333, 0.1597], ["Ga", 1.0, 0.3333, 0.1597], ["N", 0.0, 0.5, 0.1728], ["N", 0.1667, 0.8333, 0.1728], ["N", 0.0, 0.0, 0.1728], ["N", 0.1667, 0.3333, 0.1728], ["N", 0.3333, 0.6667, 0.1728], ["N", 0.3333, 0.1667, 0.1728], ["N", 0.5, 0.5, 0.1728], ["N", 0.6667, 0.8333, 0.1728], ["N", 0.5, 0.0, 0.1728], ["N", 0.6667, 0.3333, 0.1728], ["N", 0.8333, 0.6667, 0.1728], ["N", 0.8333, 0.1667, 0.1728], ["Ga", 0.0, 0.5, 0.2129], ["Ga", 0.1667, 0.8333, 0.2129], ["Ga", 0.0, 0.0, 0.2129], ["Ga", 0.1667, 0.3333, 0.2129], ["Ga", 0.3333, 0.6667, 0.2129], ["Ga", 0.3333, 0.1667, 0.2129], ["Ga", 0.5, 0.5, 0.2129], ["Ga", 0.6667, 0.8333, 0.2129], ["Ga", 0.5, 0.0, 0.2129], ["Ga", 0.6667, 0.3333, 0.2129], ["Ga", 0.8333, 0.6667, 0.2129], ["Ga", 0.8333, 0.1667, 0.2129], ["N", 0.1667, 0.6667, 0.226], ["N", 0.3333, 1.0, 0.226], ["N", 0.1667, 0.1667, 0.226], ["N", 0.3333, 0.5, 0.226], ["N", 0.5, 0.8333, 0.226], ["N", 0.5, 0.3333, 0.226], ["N", 0.6667, 0.6667, 0.226], ["N", 0.8333, 1.0, 0.226], ["N", 0.6667, 0.1667, 0.226], ["N", 0.8333, 0.5, 0.226], ["N", 0.0, 0.8333, 0.226], ["N", 1.0, 0.3333, 0.226], ["H", 0.3333, 1.0, 0.2469], ["H", 0.1667, 0.1667, 0.2469], ["H", 0.3333, 0.5, 0.2469], ["H", 0.5, 0.8333, 0.2469], ["H", 0.6667, 0.6667, 0.2469], ["H", 0.6667, 0.1667, 0.2469], ["H", 0.8333, 0.5, 0.2469], ["H", 0.0, 0.8333, 0.2469], ["H", 1.0, 0.3333, 0.2469], ["O", 0.2592, 0.0638, 0.7067], ["Be", 0.0581, 0.8195, 0.8315], ["Ga", 0.5659, 0.6876, 0.8819], ["O", 0.3486, 0.1412, 0.9604], ["Ga", 0.2525, 0.1145, 0.9262], ["Ga", 0.7538, 0.5099, 0.937], ["Ga", 0.5658, 0.1552, 0.8235], ["O", 0.8015, 0.0432, 0.6633], ["N", 0.4364, 0.2278, 0.9107], ["N", 0.4156, 0.0717, 0.655], ["N", 0.6972, 0.3417, 0.959], ["N", 0.1396, 0.6529, 0.9086], ["Ga", 0.9441, 0.4872, 0.7342], ["O", 0.3806, 0.3144, 0.75], ["O", 0.6348, 0.1401, 0.9097], ["O", 0.6724, 0.3472, 0.6108], ["Be", 0.9399, 0.629, 0.7897], ["O", 0.4766, 0.1059, 0.7485], ["Ga", 0.9214, 0.9119, 0.8061], ["O", 0.9171, 0.3295, 0.7553], ["Ga", 0.318, 0.4317, 0.8488], ["Ga", 0.511, 0.1538, 0.8843], ["Ga", 0.2857, 0.6474, 0.7068], ["Ga", 0.4244, 0.6657, 0.6463], ["N", 0.5118, 0.2802, 0.6948], ["O", 0.1465, 0.309, 0.8668], ["Ga", 0.3818, 0.9032, 0.6341], ["Ga", 0.8534, 0.9967, 0.6312], ["Ga", 0.6855, 0.0035, 0.9477], ["Ga", 0.0335, 0.2707, 0.7411], ["O", 0.057, 0.7128, 0.6567], ["N", 0.248, 0.5636, 0.6678], ["O", 0.3657, 0.9682, 0.876], ["O", 0.53, 0.0209, 0.9598], ["O", 0.8174, 0.4769, 0.9057], ["O", 0.1414, 0.9216, 0.9162], ["Ga", 0.1084, 0.5821, 0.8327], ["Ga", 0.828, 0.5016, 0.6278], ["O", 0.3141, 0.4388, 0.9206], ["O", 0.5881, 0.6811, 0.6633], ["O", 0.6149, 0.0459, 0.7052], ["O", 0.7076, 0.224, 0.6577], ["Ga", 0.8031, 0.1545, 0.8996], ["Ga", 0.5969, 0.6664, 0.704], ["O", 0.7029, 0.8158, 0.8621], ["O", 0.8602, 0.8495, 0.7577], ["N", 0.4217, 0.6013, 0.7191], ["O", 0.2845, 0.6085, 0.9624], ["O", 0.0106, 0.776, 0.7112], ["Ga", 0.515, 0.9589, 0.7381], ["O", 0.9916, 0.276, 0.8124], ["N", 0.7354, 0.6191, 0.7088], ["Ga", 0.1778, 0.3614, 0.8002], ["Ga", 0.0126, 0.8131, 0.6297], ["Be", 0.7902, 0.9428, 0.74], ["O", 0.0671, 0.9632, 0.8362], ["Ga", 0.3532, 0.9094, 0.838], ["Ga", 0.5658, 0.6709, 0.9418], ["O", 0.9905, 0.4505, 0.8585], ["Ga", 0.1467, 0.3259, 0.9043], ["Ga", 0.8818, 0.3313, 0.792], ["Ga", 0.1646, 0.3682, 0.6764], ["O", 0.1586, 0.3356, 0.6113], ["Ga", 0.5355, 0.1862, 0.9427], ["O", 0.8552, 0.6797, 0.9586], ["Ga", 0.6911, 0.4402, 0.6955], ["O", 0.9882, 0.3, 0.6606], ["O", 0.1873, 0.3859, 0.7642], ["N", 0.8447, 0.1776, 0.963], ["O", 0.0237, 0.0298, 0.6142], ["Be", 0.8285, 0.1955, 0.6637], ["O", 0.6231, 0.5558, 0.9225], ["O", 0.1115, 0.1572, 0.9191], ["O", 0.3463, 0.2003, 0.6106], ["O", 0.1605, 0.3171, 0.9641], ["Ga", 0.8981, 0.708, 0.6799], ["O", 0.8984, 0.8411, 0.6551], ["O", 0.1244, 0.569, 0.7259], ["Ga", 0.2176, 0.1078, 0.8168], ["O", 0.1816, 0.8734, 0.6124], ["O", 0.9749, 0.3242, 0.9079], ["O", 0.1619, 0.3281, 0.7126], ["O", 0.0758, 0.076, 0.7903], ["N", 0.1725, 0.9256, 0.7571], ["O", 0.4579, 0.5207, 0.9649], ["O", 0.9848, 0.4797, 0.9625], ["Ga", 0.6985, 0.9533, 0.8446], ["O", 0.6799, 0.9733, 0.7555], ["Ga", 0.3419, 0.9923, 0.7759], ["O", 0.7683, 0.5304, 0.6611], ["O", 0.4866, 0.852, 0.6606], ["O", 0.3424, 0.8383, 0.716], ["Ga", 0.994, 0.3278, 0.6232], ["O", 0.8227, 0.1301, 0.8626], ["O", 0.8949, 0.5903, 0.7594], ["O", 0.513, 0.5646, 0.6147], ["N", 0.9913, 0.4927, 0.6161], ["O", 0.7069, 0.86, 0.7109], ["O", 0.7016, 0.1935, 0.7974], ["O", 0.5951, 0.2523, 0.8542], ["Be", 0.8498, 0.3312, 0.9568], ["Ga", 0.1987, 0.8182, 0.8896], ["Ga", 0.6895, 0.6798, 0.6314], ["O", 0.7105, 0.8477, 0.6134], ["O", 0.5331, 0.7528, 0.9133], ["Ga", 0.1992, 0.8804, 0.7212], ["O", 0.0067, 0.9875, 0.9632], ["O", 0.8175, 0.0268, 0.9209], ["O", 0.9756, 0.5208, 0.8036], ["O", 0.2385, 0.5173, 0.8252], ["Ga", 0.0248, 0.8401, 0.9471], ["N", 0.1624, 0.7648, 0.8455], ["O", 0.1463, 0.7907, 0.9641], ["Ga", 0.1956, 0.1983, 0.6242], ["Ga", 0.3326, 0.1633, 0.6743], ["O", 0.5232, 0.0278, 0.6097], ["O", 0.9585, 0.0826, 0.7384], ["N", 0.8398, 0.6675, 0.6124], ["Ga", 0.5668, 0.1864, 0.63], ["Ga", 0.6434, 0.9234, 0.6827], ["Ga", 0.8603, 0.7077, 0.7379], ["N", 0.469, 0.5023, 0.8709], ["Ga", 0.3286, 0.4321, 0.7364], ["Ga", 0.149, 0.6364, 0.9464], ["Ga", 0.5611, 0.1431, 0.6839], ["Ga", 0.9802, 0.4962, 0.8953], ["Ga", 0.463, 0.4131, 0.9041], ["O", 0.28, 0.2997, 0.8201], ["O", 0.2247, 0.2397, 0.6612], ["O", 0.9469, 0.7501, 0.8077], ["Ga", 0.0576, 0.004, 0.7548], ["O", 0.8538, 0.1562, 0.6113], ["O", 0.4362, 0.89, 0.7746], ["N", 0.362, 0.0608, 0.8131], ["Ga", 0.6229, 0.9736, 0.7911], ["N", 0.5451, 0.964, 0.8291], ["O", 0.774, 0.9453, 0.8102], ["O", 0.6594, 0.8343, 0.9634], ["Be", 0.2965, 0.4606, 0.9529], ["Ga", 0.1465, 0.62, 0.641], ["Ga", 0.4154, 0.2051, 0.7287], ["O", 0.8172, 0.3961, 0.7081], ["Ga", 0.9828, 0.2824, 0.8502], ["Ga", 0.9879, 0.1411, 0.9477], ["N", 0.321, 0.7134, 0.6187]]}, "structure_after_r2scan": {"lattice_angstrom": [[9.567, 5.524, 0.0], [-9.567, 5.524, 0.0], [0.0, 0.0, 48.799]], "sites_fractional": [["Ga", 0.0036, 0.5068, 0.5759], ["Ga", 0.1726, 0.8432, 0.575], ["Ga", 0.0057, 0.0069, 0.5742], ["Ga", 0.1717, 0.3411, 0.5727], ["Ga", 0.3341, 0.6777, 0.58], ["Ga", 0.3412, 0.1739, 0.5738], ["Ga", 0.5021, 0.5095, 0.5774], ["Ga", 0.6728, 0.8353, 0.5757], ["Ga", 0.506, 0.005, 0.5728], ["Ga", 0.6696, 0.3396, 0.5726], ["Ga", 0.8354, 0.6699, 0.5741], ["Ga", 0.8347, 0.1655, 0.5739], ["N", 0.1695, 0.6731, 0.5628], ["N", 0.3393, 0.0063, 0.561], ["N", 0.1712, 0.1725, 0.5613], ["N", 0.3365, 0.5116, 0.5632], ["N", 0.5043, 0.8349, 0.5632], ["N", 0.5045, 0.3441, 0.5615], ["N", 0.6693, 0.67, 0.5614], ["N", 0.837, 0.0014, 0.5614], ["N", 0.6726, 0.1727, 0.561], ["N", 0.8386, 0.5042, 0.5611], ["N", 0.0037, 0.8399, 0.5618], ["N", 0.0014, 0.3378, 0.5619], ["Ga", 0.1677, 0.6674, 0.5226], ["Ga", 0.3336, 0.0006, 0.5214], ["Ga", 0.167, 0.1671, 0.5214], ["Ga", 0.3352, 0.5033, 0.5227], ["Ga", 0.5, 0.8319, 0.5227], ["Ga", 0.5004, 0.3357, 0.5218], ["Ga", 0.6665, 0.6667, 0.522], ["Ga", 0.8333, 0.9993, 0.5216], ["Ga", 0.6675, 0.1675, 0.5212], ["Ga", 0.8347, 0.5009, 0.5215], ["Ga", 0.0005, 0.834, 0.5218], ["Ga", 0.9999, 0.3344, 0.5218], ["N", 0.0, 0.5, 0.5086], ["N", 0.1667, 0.8333, 0.5086], ["N", 0.0, 0.0, 0.5086], ["N", 0.1667, 0.3333, 0.5086], ["N", 0.3333, 0.6667, 0.5086], ["N", 0.3333, 0.1667, 0.5086], ["N", 0.5, 0.5, 0.5086], ["N", 0.6667, 0.8333, 0.5086], ["N", 0.5, 0.0, 0.5086], ["N", 0.6667, 0.3333, 0.5086], ["N", 0.8333, 0.6667, 0.5086], ["N", 0.8333, 0.1667, 0.5086], ["Ga", 0.0, 0.5, 0.4685], ["Ga", 0.1667, 0.8333, 0.4685], ["Ga", 0.0, 0.0, 0.4685], ["Ga", 0.1667, 0.3333, 0.4685], ["Ga", 0.3333, 0.6667, 0.4685], ["Ga", 0.3333, 0.1667, 0.4685], ["Ga", 0.5, 0.5, 0.4685], ["Ga", 0.6667, 0.8333, 0.4685], ["Ga", 0.5, 0.0, 0.4685], ["Ga", 0.6667, 0.3333, 0.4685], ["Ga", 0.8333, 0.6667, 0.4685], ["Ga", 0.8333, 0.1667, 0.4685], ["N", 0.1667, 0.6667, 0.4554], ["N", 0.3333, 1.0, 0.4554], ["N", 0.1667, 0.1667, 0.4554], ["N", 0.3333, 0.5, 0.4554], ["N", 0.5, 0.8333, 0.4554], ["N", 0.5, 0.3333, 0.4554], ["N", 0.6667, 0.6667, 0.4554], ["N", 0.8333, 1.0, 0.4554], ["N", 0.6667, 0.1667, 0.4554], ["N", 0.8333, 0.5, 0.4554], ["N", 0.0, 0.8333, 0.4554], ["N", 1.0, 0.3333, 0.4554], ["Ga", 0.1667, 0.6667, 0.4153], ["Ga", 0.3333, 1.0, 0.4153], ["Ga", 0.1667, 0.1667, 0.4153], ["Ga", 0.3333, 0.5, 0.4153], ["Ga", 0.5, 0.8333, 0.4153], ["Ga", 0.5, 0.3333, 0.4153], ["Ga", 0.6667, 0.6667, 0.4153], ["Ga", 0.8333, 1.0, 0.4153], ["Ga", 0.6667, 0.1667, 0.4153], ["Ga", 0.8333, 0.5, 0.4153], ["Ga", 0.0, 0.8333, 0.4153], ["Ga", 1.0, 0.3333, 0.4153], ["N", 0.0, 0.5, 0.4022], ["N", 0.1667, 0.8333, 0.4022], ["N", 0.0, 0.0, 0.4022], ["N", 0.1667, 0.3333, 0.4022], ["N", 0.3333, 0.6667, 0.4022], ["N", 0.3333, 0.1667, 0.4022], ["N", 0.5, 0.5, 0.4022], ["N", 0.6667, 0.8333, 0.4022], ["N", 0.5, 0.0, 0.4022], ["N", 0.6667, 0.3333, 0.4022], ["N", 0.8333, 0.6667, 0.4022], ["N", 0.8333, 0.1667, 0.4022], ["Ga", 0.0, 0.5, 0.3621], ["Ga", 0.1667, 0.8333, 0.3621], ["Ga", 0.0, 0.0, 0.3621], ["Ga", 0.1667, 0.3333, 0.3621], ["Ga", 0.3333, 0.6667, 0.3621], ["Ga", 0.3333, 0.1667, 0.3621], ["Ga", 0.5, 0.5, 0.3621], ["Ga", 0.6667, 0.8333, 0.3621], ["Ga", 0.5, 0.0, 0.3621], ["Ga", 0.6667, 0.3333, 0.3621], ["Ga", 0.8333, 0.6667, 0.3621], ["Ga", 0.8333, 0.1667, 0.3621], ["N", 0.1667, 0.6667, 0.349], ["N", 0.3333, 1.0, 0.349], ["N", 0.1667, 0.1667, 0.349], ["N", 0.3333, 0.5, 0.349], ["N", 0.5, 0.8333, 0.349], ["N", 0.5, 0.3333, 0.349], ["N", 0.6667, 0.6667, 0.349], ["N", 0.8333, 1.0, 0.349], ["N", 0.6667, 0.1667, 0.349], ["N", 0.8333, 0.5, 0.349], ["N", 0.0, 0.8333, 0.349], ["N", 1.0, 0.3333, 0.349], ["H", 0.3333, 1.0, 0.3281], ["H", 0.1667, 0.1667, 0.3281], ["H", 0.3333, 0.5, 0.3281], ["H", 0.5, 0.8333, 0.3281], ["H", 0.6667, 0.6667, 0.3281], ["H", 0.6667, 0.1667, 0.3281], ["H", 0.8333, 0.5, 0.3281], ["H", 0.0, 0.8333, 0.3281], ["H", 1.0, 0.3333, 0.3281], ["Ga", 0.9967, 0.4938, 0.0008], ["Ga", 0.1657, 0.8252, 0.0014], ["Ga", 0.9975, 0.9935, 0.0016], ["Ga", 0.16, 0.3264, 0.0013], ["Ga", 0.3252, 0.6541, 0.9994], ["Ga", 0.3284, 0.1592, 0.998], ["Ga", 0.4908, 0.4957, 0.0007], ["Ga", 0.6627, 0.8279, 0.0012], ["Ga", 0.4988, 0.9977, 0.9989], ["Ga", 0.6655, 0.332, 0.9984], ["Ga", 0.8335, 0.6632, 0.9987], ["Ga", 0.8313, 0.1647, 0.0014], ["N", 0.1633, 0.6593, 0.0138], ["N", 0.3316, 0.9949, 0.0125], ["N", 0.1651, 0.1601, 0.0132], ["N", 0.3262, 0.4931, 0.0148], ["N", 0.4928, 0.8268, 0.0121], ["N", 0.4958, 0.3288, 0.0115], ["N", 0.6655, 0.6611, 0.0122], ["N", 0.8306, 0.9949, 0.0136], ["N", 0.6624, 0.1643, 0.0134], ["N", 0.8308, 0.4981, 0.0128], ["N", 0.998, 0.8272, 0.0132], ["N", 0.9969, 0.33, 0.0147], ["Ga", 0.1665, 0.6653, 0.0534], ["Ga", 0.3339, 0.0, 0.0527], ["Ga", 0.1675, 0.1664, 0.0532], ["Ga", 0.3323, 0.4995, 0.0538], ["Ga", 0.4982, 0.8327, 0.0527], ["Ga", 0.4996, 0.3324, 0.0523], ["Ga", 0.667, 0.6657, 0.0529], ["Ga", 0.8332, 0.9999, 0.0535], ["Ga", 0.6659, 0.1667, 0.053], ["Ga", 0.8328, 0.4997, 0.0529], ["Ga", 0.9994, 0.8321, 0.0533], ["Ga", 0.0, 0.3334, 0.0538], ["N", 0.0, 0.5, 0.0663], ["N", 0.1667, 0.8333, 0.0663], ["N", 0.0, 0.0, 0.0663], ["N", 0.1667, 0.3333, 0.0663], ["N", 0.3333, 0.6667, 0.0663], ["N", 0.3333, 0.1667, 0.0663], ["N", 0.5, 0.5, 0.0663], ["N", 0.6667, 0.8333, 0.0663], ["N", 0.5, 0.0, 0.0663], ["N", 0.6667, 0.3333, 0.0663], ["N", 0.8333, 0.6667, 0.0663], ["N", 0.8333, 0.1667, 0.0663], ["Ga", 0.0, 0.5, 0.1064], ["Ga", 0.1667, 0.8333, 0.1064], ["Ga", 0.0, 0.0, 0.1064], ["Ga", 0.1667, 0.3333, 0.1064], ["Ga", 0.3333, 0.6667, 0.1064], ["Ga", 0.3333, 0.1667, 0.1064], ["Ga", 0.5, 0.5, 0.1064], ["Ga", 0.6667, 0.8333, 0.1064], ["Ga", 0.5, 0.0, 0.1064], ["Ga", 0.6667, 0.3333, 0.1064], ["Ga", 0.8333, 0.6667, 0.1064], ["Ga", 0.8333, 0.1667, 0.1064], ["N", 0.1667, 0.6667, 0.1196], ["N", 0.3333, 1.0, 0.1196], ["N", 0.1667, 0.1667, 0.1196], ["N", 0.3333, 0.5, 0.1196], ["N", 0.5, 0.8333, 0.1196], ["N", 0.5, 0.3333, 0.1196], ["N", 0.6667, 0.6667, 0.1196], ["N", 0.8333, 1.0, 0.1196], ["N", 0.6667, 0.1667, 0.1196], ["N", 0.8333, 0.5, 0.1196], ["N", 0.0, 0.8333, 0.1196], ["N", 1.0, 0.3333, 0.1196], ["Ga", 0.1667, 0.6667, 0.1597], ["Ga", 0.3333, 1.0, 0.1597], ["Ga", 0.1667, 0.1667, 0.1597], ["Ga", 0.3333, 0.5, 0.1597], ["Ga", 0.5, 0.8333, 0.1597], ["Ga", 0.5, 0.3333, 0.1597], ["Ga", 0.6667, 0.6667, 0.1597], ["Ga", 0.8333, 1.0, 0.1597], ["Ga", 0.6667, 0.1667, 0.1597], ["Ga", 0.8333, 0.5, 0.1597], ["Ga", 0.0, 0.8333, 0.1597], ["Ga", 1.0, 0.3333, 0.1597], ["N", 0.0, 0.5, 0.1728], ["N", 0.1667, 0.8333, 0.1728], ["N", 0.0, 0.0, 0.1728], ["N", 0.1667, 0.3333, 0.1728], ["N", 0.3333, 0.6667, 0.1728], ["N", 0.3333, 0.1667, 0.1728], ["N", 0.5, 0.5, 0.1728], ["N", 0.6667, 0.8333, 0.1728], ["N", 0.5, 0.0, 0.1728], ["N", 0.6667, 0.3333, 0.1728], ["N", 0.8333, 0.6667, 0.1728], ["N", 0.8333, 0.1667, 0.1728], ["Ga", 0.0, 0.5, 0.2129], ["Ga", 0.1667, 0.8333, 0.2129], ["Ga", 0.0, 0.0, 0.2129], ["Ga", 0.1667, 0.3333, 0.2129], ["Ga", 0.3333, 0.6667, 0.2129], ["Ga", 0.3333, 0.1667, 0.2129], ["Ga", 0.5, 0.5, 0.2129], ["Ga", 0.6667, 0.8333, 0.2129], ["Ga", 0.5, 0.0, 0.2129], ["Ga", 0.6667, 0.3333, 0.2129], ["Ga", 0.8333, 0.6667, 0.2129], ["Ga", 0.8333, 0.1667, 0.2129], ["N", 0.1667, 0.6667, 0.226], ["N", 0.3333, 1.0, 0.226], ["N", 0.1667, 0.1667, 0.226], ["N", 0.3333, 0.5, 0.226], ["N", 0.5, 0.8333, 0.226], ["N", 0.5, 0.3333, 0.226], ["N", 0.6667, 0.6667, 0.226], ["N", 0.8333, 1.0, 0.226], ["N", 0.6667, 0.1667, 0.226], ["N", 0.8333, 0.5, 0.226], ["N", 0.0, 0.8333, 0.226], ["N", 1.0, 0.3333, 0.226], ["H", 0.3333, 1.0, 0.2469], ["H", 0.1667, 0.1667, 0.2469], ["H", 0.3333, 0.5, 0.2469], ["H", 0.5, 0.8333, 0.2469], ["H", 0.6667, 0.6667, 0.2469], ["H", 0.6667, 0.1667, 0.2469], ["H", 0.8333, 0.5, 0.2469], ["H", 0.0, 0.8333, 0.2469], ["H", 1.0, 0.3333, 0.2469], ["O", 0.2579, 0.0632, 0.707], ["Be", 0.0486, 0.8112, 0.8317], ["Ga", 0.5543, 0.6812, 0.882], ["O", 0.3411, 0.1363, 0.9604], ["Ga", 0.2449, 0.109, 0.9261], ["Ga", 0.7469, 0.5059, 0.9373], ["Ga", 0.5581, 0.148, 0.8237], ["O", 0.8005, 0.0374, 0.6632], ["N", 0.4289, 0.2229, 0.9108], ["N", 0.4158, 0.0667, 0.6557], ["N", 0.6918, 0.3377, 0.959], ["N", 0.1337, 0.647, 0.9081], ["Ga", 0.9424, 0.4833, 0.7343], ["O", 0.3873, 0.318, 0.7498], ["O", 0.6257, 0.1335, 0.91], ["O", 0.6715, 0.3436, 0.6109], ["Be", 0.9331, 0.6224, 0.7898], ["O", 0.4737, 0.102, 0.7487], ["Ga", 0.9127, 0.9032, 0.8059], ["O", 0.913, 0.3242, 0.7554], ["Ga", 0.3093, 0.425, 0.8488], ["Ga", 0.5012, 0.1466, 0.8844], ["Ga", 0.2837, 0.6445, 0.7071], ["Ga", 0.4222, 0.66, 0.6474], ["N", 0.5126, 0.2777, 0.6948], ["O", 0.1373, 0.3035, 0.8668], ["Ga", 0.3866, 0.8993, 0.6351], ["Ga", 0.8571, 0.985, 0.6325], ["Ga", 0.6779, 0.9995, 0.9477], ["Ga", 0.029, 0.2647, 0.7409], ["O", 0.0558, 0.7066, 0.6568], ["N", 0.2455, 0.5588, 0.6683], ["O", 0.3568, 0.9623, 0.8759], ["O", 0.5245, 0.0182, 0.9602], ["O", 0.8123, 0.4739, 0.9062], ["O", 0.1335, 0.916, 0.9159], ["Ga", 0.099, 0.5746, 0.8328], ["Ga", 0.8282, 0.4949, 0.6282], ["O", 0.3061, 0.4338, 0.9206], ["O", 0.5853, 0.6698, 0.6632], ["O", 0.6148, 0.0432, 0.7057], ["O", 0.7072, 0.2199, 0.6573], ["Ga", 0.7937, 0.1482, 0.8994], ["Ga", 0.5944, 0.6614, 0.704], ["O", 0.6935, 0.8126, 0.8634], ["O", 0.8557, 0.8436, 0.7584], ["N", 0.4197, 0.5985, 0.7194], ["O", 0.2773, 0.604, 0.9624], ["O", 0.0097, 0.773, 0.7113], ["Ga", 0.5111, 0.9545, 0.7383], ["O", 0.9834, 0.2697, 0.8125], ["N", 0.7354, 0.6171, 0.7087], ["Ga", 0.1696, 0.3542, 0.8004], ["Ga", 0.0126, 0.8051, 0.6297], ["Be", 0.7858, 0.9369, 0.7404], ["O", 0.0592, 0.9552, 0.8366], ["Ga", 0.3444, 0.9037, 0.8378], ["Ga", 0.558, 0.6665, 0.9418], ["O", 0.9803, 0.443, 0.8586], ["Ga", 0.139, 0.3207, 0.9042], ["Ga", 0.8739, 0.3248, 0.7918], ["Ga", 0.1636, 0.3638, 0.6767], ["O", 0.1611, 0.3327, 0.6114], ["Ga", 0.5292, 0.1828, 0.9426], ["O", 0.8503, 0.6759, 0.9588], ["Ga", 0.6909, 0.4384, 0.6955], ["O", 0.9873, 0.2944, 0.6607], ["O", 0.1824, 0.3747, 0.7644], ["N", 0.8386, 0.1734, 0.9628], ["O", 0.0277, 0.0294, 0.614], ["Be", 0.8272, 0.189, 0.6629], ["O", 0.6155, 0.5503, 0.9229], ["O", 0.1044, 0.1522, 0.9189], ["O", 0.3508, 0.1987, 0.6108], ["O", 0.1547, 0.3134, 0.964], ["Ga", 0.8969, 0.7059, 0.6801], ["O", 0.9045, 0.8427, 0.6549], ["O", 0.1224, 0.5605, 0.7262], ["Ga", 0.2088, 0.0997, 0.8171], ["O", 0.1807, 0.8707, 0.6123], ["O", 0.966, 0.3173, 0.9082], ["O", 0.1599, 0.3209, 0.7128], ["O", 0.0679, 0.0692, 0.7907], ["N", 0.1681, 0.9223, 0.7572], ["O", 0.4508, 0.5167, 0.965], ["O", 0.9789, 0.4759, 0.9623], ["Ga", 0.6899, 0.9476, 0.8446], ["O", 0.6736, 0.9645, 0.7558], ["Ga", 0.3369, 0.9881, 0.7759], ["O", 0.7671, 0.5275, 0.661], ["O", 0.4878, 0.8461, 0.6615], ["O", 0.3389, 0.835, 0.7161], ["Ga", 0.9953, 0.3223, 0.6233], ["O", 0.8131, 0.1242, 0.8625], ["O", 0.8922, 0.5856, 0.7593], ["O", 0.5116, 0.5564, 0.6139], ["N", 0.9919, 0.4873, 0.6163], ["O", 0.7062, 0.8548, 0.7112], ["O", 0.6942, 0.1874, 0.7976], ["O", 0.5895, 0.2447, 0.8547], ["Be", 0.8443, 0.3273, 0.9564], ["Ga", 0.1892, 0.8111, 0.8888], ["Ga", 0.6844, 0.6677, 0.631], ["O", 0.714, 0.8405, 0.6134], ["O", 0.519, 0.744, 0.9134], ["Ga", 0.1976, 0.8805, 0.7213], ["O", 0.0008, 0.9831, 0.9631], ["O", 0.8083, 0.0205, 0.9207], ["O", 0.9688, 0.5144, 0.8036], ["O", 0.2307, 0.5114, 0.8254], ["Ga", 0.0187, 0.8359, 0.9467], ["N", 0.1539, 0.7577, 0.8457], ["O", 0.1404, 0.787, 0.9639], ["Ga", 0.1995, 0.1964, 0.6244], ["Ga", 0.3338, 0.1608, 0.6747], ["O", 0.5227, 0.0244, 0.6101], ["O", 0.9526, 0.0765, 0.7384], ["N", 0.8394, 0.6607, 0.6126], ["Ga", 0.5629, 0.1831, 0.6302], ["Ga", 0.645, 0.9223, 0.6835], ["Ga", 0.8592, 0.7044, 0.738], ["N", 0.4617, 0.4962, 0.8708], ["Ga", 0.3253, 0.4281, 0.7365], ["Ga", 0.1428, 0.6327, 0.9459], ["Ga", 0.5641, 0.1424, 0.6842], ["Ga", 0.9727, 0.4894, 0.8953], ["Ga", 0.4552, 0.4081, 0.9043], ["O", 0.2708, 0.2922, 0.8206], ["O", 0.228, 0.2391, 0.6613], ["O", 0.9386, 0.7422, 0.8079], ["Ga", 0.0521, 0.9988, 0.7551], ["O", 0.8562, 0.1508, 0.6115], ["O", 0.4302, 0.8849, 0.7747], ["N", 0.3548, 0.0547, 0.8133], ["Ga", 0.615, 0.9655, 0.7912], ["N", 0.5365, 0.9567, 0.8292], ["O", 0.7658, 0.9374, 0.8106], ["O", 0.6525, 0.8301, 0.9633], ["Be", 0.2892, 0.4567, 0.9528], ["Ga", 0.1461, 0.6145, 0.6414], ["Ga", 0.4156, 0.2035, 0.7289], ["O", 0.8169, 0.3937, 0.7079], ["Ga", 0.9734, 0.2754, 0.8501], ["Ga", 0.9792, 0.1343, 0.9471], ["N", 0.3221, 0.7098, 0.6193]]}, "definitions": "The barrier for holes is the channel's valence edge less the insulator's, and that for electrons is the insulator's conduction edge less the channel's. By our own rule, the glass's valence edge passes over one filled level for every 20 anions, which in oxides usually puts it 0.2 to 0.7 eV under the highest, and with nitrogen can put it further. Its conduction edge passes over up to as many empty levels that are spread over fewer than ten atoms.", "run_times": ["r²SCAN and HSE06 on the channel's crystal (4 atoms): 11 s on 16 vCPUs (Intel Xeon).", "melt, quench and vibrations of the glass with PET-MAD, 6 runs (132 atoms): 1,112 to 2,345 s each on 4 vCPUs (AMD EPYC, Intel Xeon).", "r²SCAN relaxation of the glass in the DFT code, 6 runs (132 atoms): 238 to 666 s each on 16 vCPUs (AMD EPYC).", "levels of the glass in the DFT code, once with HSE06 and twice with dielectric-dependent PBE0, 6 runs (132 atoms): 430 to 1,389 s each on 16 vCPUs (AMD EPYC, Intel Xeon).", "melt and quench of the insulator on the channel with PET-MAD, 10 runs (313 atoms): 888 to 1,749 s each on 16 vCPUs (AMD EPYC, Intel Xeon).", "r²SCAN relaxation of the stack in the DFT code, 10 runs (403 atoms): 403 to 1,010 s each on 16 vCPUs (AMD EPYC, Intel Xeon)."]}